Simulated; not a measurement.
{"title": "Diffusion of Zn through hexagonal VN, by V vacancies", "series": ["Guests in hexagonal VN, on the V site", "Zn in conducting nitrides, on a metal's site"], "method": "Plane-wave PAW DFT in our DFT code, in a neutral periodic cell of the ideal crystal, of fixed size, at 0 K, with no zero-point energy or spin–orbit coupling. The learned potential PET-OMat-S 1.0 proposed starting structures, and gives none of the values. r²SCAN relaxed them with quicker settings: a 2×2×2 k-mesh, a smearing of 0.2 eV, coarser grids, larger cores for a host's late metals, and plane waves that fade out around 390 eV. r²SCAN's energies are single points at those structures, on a 6×6×6 mesh (interpolated from a coarser one) with that cutoff at 510 eV and a search for lower electronic and magnetic states, and are extrapolated from a smearing of 0.1 eV to none. PBEsol, RPBE and optB86b-vdW gave single points on the coarse mesh, with spin only where r²SCAN has moments and with those structures stretched to each one's own lattice, and take r²SCAN's correction for the mesh.", "search": "The potential found 8 forms and tried 29 paths between them. r²SCAN then made 7 relaxations, screened the saddles that could matter by single points, and made 5 climbing-image elastic bands, from bent starts. No saddle's vibrations were calculated. The search allows one vacancy, within 4.8 Å of the guest, and at most one host atom on a wrong site, so it leaves out clusters of vacancies. This is diffusion through the perfect lattice, while in a real film grain boundaries are often much faster.", "definitions": "The migration barrier is the highest saddle of the lowest path found on which the guest can travel without end, over the defect's lowest form. The pair has to travel as a whole, so the vacancy must also get round the guest, or leave it and come back. A binding energy is positive where the two attract. The activation energies are the highest saddle over the lone guest on its site, with and without the cost of making the vacancy, and hold at low temperature while few guests are paired. But where a vacancy costs less than the binding energy, most guests on these sites are paired in equilibrium, so the one with equilibrium vacancies counts from the pair, and equals the migration barrier. Clusters aren't allowed for. A guest that prefers another sort of site has to pay that difference too. A removed host atom goes to a reservoir at either of two limits. Each is where the host meets that pure element (body-centred cubic V; N₂ gas) or, if that comes first, where the other element's vacancies cost nothing. Each method has its own limits, which are named as in r²SCAN. These are outer bounds, which ignore antisites, the host's other compounds and any that the guest would form. A relaxation volume is by how much the defect would swell the crystal at a fixed shape (which the bulk modulus also assumes), and directions are on the conventional cell's three axes.", "known_errors": "Against measurements, the main method's activation energies with equilibrium vacancies, taken at a pure element's chemical potential or midway between the two and not at these records' narrower limits, were 51% off on average (2.25 eV, and at worst 101% too high, for Mo in MoSi₂) for 10 cases in TiC, ZrC, NbC, NiAl, MoSi₂, TiSi₂, CoSi₂ and TiN, and 9 were too high. That misses our mark for the values. The other functionals erred alike. The cell's size and the search's limits explain a part. The rest, which wasn't tested, is probably that real samples are off stoichiometry, and diffuse by clusters of defects or along boundaries. So diffusion in a real film may be many decades faster. The barrier wasn't checked apart from the other terms. In tests, a final mesh 1.6 times as dense moved 9 barriers by 0.01 eV on average (0.4% of their size, and 0.03 eV at most), and 21 vacancies' formation energies by 0.03 eV on average (1.4% of their size, and 0.13 eV at most). Cells of twice the size moved 14 barriers by 0.09 eV on average (3.0% of their size, and 0.39 eV at most), and 12 vacancies' formation energies by 0.07 eV on average (2.3% of their size, and 0.29 eV at most). VASP in our DFT code's place moved 7 barriers by 0.01 eV on average (0.3% of their size, and 0.02 eV at most), and 4 vacancies' formation energies by 0.01 eV on average (0.3% of their size, and 0.02 eV at most). The search can miss a lower path or form. Of 53 routes that a test searched again, twice as hard and with other potentials, 4 ended with a saddle or a resting form over 0.1 eV lower, and 2 with one that much higher, by up to 23% of the barrier. Binding energies are less sure in proportion. The denser mesh moved 7 of them by 0.03 eV on average (9% of their size, and 0.06 eV at most), and the larger cells moved 10 by 0.04 eV (10%, and 0.14 eV at most).", "doubts": ["Some of these results are doubtful; see the notes after them."], "host": {"name": "hexagonal VN", "structure": "WC type", "space_group": "P-6m2 (187)", "r²SCAN lattice constants, Å": [2.728, 2.728, 2.633], "r²SCAN bulk modulus, GPa": 359, "supercell": "128 sites, at least 10.53 Å from their images", "formation energy, eV per atom": {"r²SCAN": -1.35, "PBEsol": -1.38, "RPBE": -0.97, "optB86b-vdW": -1.37}, "r²SCAN mean Bader charges, e": {"V": 1.49, "N": -1.49}, "r²SCAN chemical potentials, in eV from the pure elements'": {"V-rich": {"V": 0.0, "N": -2.71}, "N-rich": {"V": -2.71, "N": 0.0}}}, "values": {"migration barrier, eV": {"r²SCAN": 2.54, "PBEsol": 2.79, "RPBE": 2.52, "optB86b-vdW": 2.68}, "vacancy's formation energy, eV": {"against pure V": {"r²SCAN": 4.66, "PBEsol": 4.79, "RPBE": 4.03, "optB86b-vdW": 4.69}, "V-rich": {"r²SCAN": 4.66, "PBEsol": 4.79, "RPBE": 4.03, "optB86b-vdW": 4.69}, "N-rich": {"r²SCAN": 1.95, "PBEsol": 2.03, "RPBE": 2.08, "optB86b-vdW": 1.96}}, "activation energy with equilibrium vacancies, eV": {"V-rich": {"r²SCAN": 6.66, "PBEsol": 7.06, "RPBE": 6.03, "optB86b-vdW": 6.84}, "N-rich": {"r²SCAN": 3.95, "PBEsol": 4.31, "RPBE": 4.08, "optB86b-vdW": 4.11}}, "binding energy of the lowest pair, eV": {"r²SCAN": 0.54, "PBEsol": 0.52, "RPBE": 0.52, "optB86b-vdW": 0.53}, "activation energy at a fixed concentration of vacancies, eV": {"r²SCAN": 2.0, "PBEsol": 2.27, "RPBE": 2.0, "optB86b-vdW": 2.15}, "r²SCAN binding energy of a pair 4.72 Å apart, partly with the quicker settings, eV": -0.02, "the path's highest hop that moves the guest": {"in which": "the guest moves 2.57 Å", "its top over the lowest pair, eV": {"r²SCAN": 1.06, "PBEsol": 1.12, "RPBE": 1.0, "optB86b-vdW": 1.07}}, "directions": "That barrier is for travel within the (0 0 1) plane or any equivalent. A vacancy that goes further than 4.8 Å from the guest wasn't tried, and might open more directions at that barrier.", "migration barrier in all three dimensions (an upper bound), eV": {"r²SCAN": 3.11, "PBEsol": 3.2, "RPBE": 2.92, "optB86b-vdW": 3.09}, "agreement": "r²SCAN, PBEsol, RPBE and optB86b-vdW put the migration barrier from 2.52 to 2.79 eV, a spread of 11% of r²SCAN's value."}, "rates": {"about": "Each is log₁₀ of a rate in s⁻¹, as ν exp(−E/kT) with that functional's energy. ν is 5.9 THz, the frequency in a sine-shaped well of the limiting hop's r²SCAN height, length and mass. That leaves out the entropy and the number of equivalent hops, which can add two or more decades, and an error of 0.1 eV is 0.75 decades at 400 °C.", "one pair's passages over the highest saddle": {"100 °C": {"r²SCAN": -21.5, "PBEsol": -24.9, "RPBE": -21.3, "optB86b-vdW": -23.4}, "400 °C": {"r²SCAN": -6.2, "PBEsol": -8.1, "RPBE": -6.1, "optB86b-vdW": -7.3}, "800 °C": {"r²SCAN": 0.9, "PBEsol": -0.3, "RPBE": 0.9, "optB86b-vdW": 0.2}}}, "the lowest form, in r²SCAN": {"form": "The guest is on a site of V, 0.09 Å from its centre. Empty site: V (2.6 Å from the guest).", "guest's nearest atoms' distances, Å": {"N": [2.08, 2.08, 2.16, 2.16, 2.19, 2.19], "V": [2.61, 2.61, 2.61]}, "guest's Bader charge, e": 1.09, "guest's Bader volume, Å³": 8.5, "guest's moment, μB": 0.05, "relaxation volume, Å³": 0.6, "atoms around the guest (x y z from it, Å)": "N 1.28 -0.84 1.41; N 1.28 -0.84 -1.41; N -0.06 1.68 1.36; N -0.06 1.68 -1.36; N -1.51 -0.79 1.37; N -1.51 -0.79 -1.37; V -0.08 0.02 2.61; V -0.08 0.02 -2.61; V 1.29 -2.27 0.00; V 1.31 2.42 0.00; V -1.46 -2.34 0.00; V -1.43 2.41 0.00; V -2.82 0.01 0.00; N -0.08 -3.12 1.31; N -0.08 -3.12 -1.31; N 2.64 1.70 1.36; N 2.64 1.70 -1.36; N -2.80 1.60 1.30; N -2.80 1.60 -1.30"}, "the highest saddle, in r²SCAN": {"on a hop in which": "an atom of V moves 2.66 Å", "that atom's nearest atoms' distances, Å": {"N": [1.85, 1.85, 2.16, 2.16, 2.38, 2.38], "V": [2.23]}, "guest's nearest atoms' distances, Å": {"N": [2.09, 2.09, 2.16, 2.16, 2.18, 2.18], "V": [2.61, 2.61, 2.63]}, "guest's Bader charge, e": 1.09, "guest's Bader volume, Å³": 8.5, "guest's moment, μB": 0.06, "relaxation volume, Å³": 3.5, "atoms around the guest (x y z from it, Å)": "N 1.28 -0.84 1.42; N 1.28 -0.84 -1.42; N -0.08 1.68 1.35; N -0.08 1.68 -1.35; N -1.49 -0.80 1.37; N -1.49 -0.80 -1.37; V -0.08 0.02 2.61; V -0.08 0.02 -2.61; V 1.29 -2.30 0.00; V 1.27 2.44 0.00; V -1.45 -2.36 0.00; V -2.78 0.01 0.00; V -1.45 2.42 0.00; N 2.56 1.64 -1.39; N 2.56 1.64 1.39; N -0.07 -3.12 1.30; N -0.07 -3.12 -1.30; N -2.80 1.60 1.30; N -2.80 1.60 -1.30"}, "path": {"about": "Energies here are r²SCAN's with the quicker settings, over form A, which is the lowest with the final ones. These hops can be repeated without end, and each round advances the guest by 2.36 Å along [1 -1 0] on average.", "forms": {"A": {"energy, eV": 0.0, "form": "The guest is on a site of V, 0.09 Å from its centre. Empty site: V (2.6 Å from the guest)."}, "B": {"energy, eV": 0.6, "form": "The guest is on a site of V, 0.0 Å from its centre. Empty site: V (4.7 Å from the guest)."}}, "hops": [{"from": "A", "to": "B", "in which": "an atom of V moves 2.66 Å", "top, eV": 2.61}, {"from": "B", "to": "A", "in which": "an atom of V moves 2.66 Å", "top, eV": 2.61}, {"from": "A", "to": "A", "in which": "an atom of V moves 2.62 Å", "top, eV": 1.99}, {"from": "A", "to": "A", "in which": "the guest moves 2.57 Å", "top, eV": 1.05}]}, "notes_on_the_results": {"doubts": ["The final run for the highest saddle fell 0.14 eV into another electronic or magnetic state, and the atoms weren't relaxed again."]}, "run_times": ["r²SCAN relaxation of the perfect supercell, in our DFT code (128 atoms): 50 s on 16 vCPUs (AMD EPYC).", "r²SCAN single points at the full cutoff, on the fine mesh with a search for lower electronic states, and on the coarse mesh, in our DFT code, 2 runs (127 to 128 atoms): 379 to 614 s each on 32 vCPUs (AMD EPYC).", "single points in PBEsol, RPBE, optB86b-vdW, in our DFT code, 2 runs (127 to 128 atoms): 97 to 128 s each on 8 vCPUs (AMD EPYC).", "relaxations of a reference crystal or molecule in each functional, in our DFT code, 8 runs (1 to 2 atoms): 7 to 26 s each on 8 vCPUs (AMD EPYC).", "a search for forms and paths with the learned potential PET-OMat-S 1.0, which only proposes structures (127 atoms): 369 s on 8 vCPUs (AMD EPYC).", "a stretch of the search for the lowest path, which is many r²SCAN relaxations and elastic bands, in our DFT code (127 atoms): 154 s on one H100.", "r²SCAN single points at the full cutoff, on the fine mesh with a search for lower electronic states, and on the coarse mesh, in our DFT code, 5 runs (127 to 128 atoms): 64 to 102 s each on one H100.", "single points in PBEsol, RPBE, optB86b-vdW, in our DFT code, 2 runs (127 to 128 atoms): 29 to 120 s each on one H100.", "a search for single sites' forms with the learned potential PET-OMat-S 1.0, which only proposes structures, 2 runs (127 to 128 atoms): 65 to 734 s each on 4 vCPUs (AMD EPYC).", "r²SCAN relaxations of one site, in our DFT code, 2 runs (127 to 128 atoms): 66 to 80 s each on 8 vCPUs (AMD EPYC, AMD EPYC 9755)."]}